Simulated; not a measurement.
{"formula": "PuCl3", "space_group": "P6_3/m", "property": "a calculation that gave no result", "of": {"calculation": "the phonons' Boltzmann equation", "settings": {"functional": "r2SCAN", "temperature": 300, "grain": 100}}, "method": {"name": "the phonons' Boltzmann equation, for the crystal as relaxed in r²SCAN", "program": "dft"}, "notes": ["The remaining notes are on the crystal's structure and ground state.", "A partly filled 5f shell has several states in r²SCAN, and a calculation can end in one that is up to 0.1 eV per atom above the lowest, with another gap and another ranking of the magnetic orders.", "r²SCAN puts the filled 5f levels of plutonium too high and the empty ones too low, so the real gap may be much wider than r²SCAN's, as it was by 1.5 to 2 eV in our tests of three dioxides.", "With spin–orbit coupling a gap in r²SCAN is usually too narrow, so it needn't be nearer the real one than the gap without.", "r²SCAN can choose the wrong magnetic order, or give one to a crystal that really has none."], "caution": "The crystal's structure or ground state is in some doubt; see the notes after the results.", "structure": {"cell": {"a": 7.412, "c": 4.284}, "sites": [["Pu", "2c", "1/3", "2/3", 0.25], ["Cl", "6h", 0.3895, 0.0853, 0.25]], "relaxed_in": "r²SCAN", "starting_structure": "a measured one from the Crystallography Open Database"}, "ground_state": {"method": "r²SCAN", "program": "dft", "energy_above_hull_meV_per_atom": 0, "magnetic_order": "ferromagnetic", "kind_of_order_is_decided_in_this_method": false}, "notes_on_the_results": {"notes": ["The conductivity isn't settled, since in 8 of the 54 pairs of displaced supercells the electrons settled with other magnetic moments than the crystal's at rest.", "The remaining notes are on the crystal's structure and ground state.", "The ground state's moments on plutonium are the spins alone, without the orbital moments that spin–orbit coupling brings. The real moments on plutonium, and their order, may be quite different, or they may vanish.", "A distortion to a lower symmetry strains the crystal by up to 0.7% and shifts atoms by up to 0.04 Å, which is averaged out in the structure that is given."]}, "run_times": {"this_calculation": ["Drawing of randomly displaced supercells: 1 s on 4 vCPUs (AMD EPYC).", "r²SCAN single point, 104 runs (spin-polarised): from 3.1 min (24 atoms, 18 k-points) to 47 min (40 atoms, 18 k-points) on 16 vCPUs, summing to 24 h.", "r²SCAN single point, 2 runs (24 atoms, 2×2×2 k-mesh, spin-polarised): 14 to 19 min each on 4 vCPUs (AMD EPYC).", "r²SCAN single point, 8 runs (40 atoms, 24 k-points, spin-polarised): 30 min to 1.7 h each on 32 vCPUs (AMD EPYC), summing to 6.9 h.", "r²SCAN single point, with its SCF unconverged, 9 runs (40 atoms, spin-polarised): from 10 min to 15 min (both of those: 24 k-points) on 16 vCPUs (AMD EPYC), summing to 2.1 h.", "Together these used 644 vCPU-hours."]}}